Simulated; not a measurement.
{"formula": "FeAsSe", "space_group": "Pmn2_1", "property": "relaxed structure and formation energy", "method": {"name": "r²SCAN", "program": "dft", "known_error": "On magnetic metals in our tests, it missed measured formation enthalpies by 0.08 eV per atom and volumes by 2% on average. Its competing phases and elements may have used any of our builds. Put on one zero, their energies agreed within 0.13 meV per atom in nine of ten, but about one magnetic run in fifty ended in another state."}, "notes": ["A learned potential took the relaxation's first steps, and DFT finished it. No distortion of lower symmetry was looked for, except any that an order of spins or orbitals brings, so the crystal may be unstable against one.", "The hull is built from a list of measured and predicted phases of these elements, in the same method. Most of those were relaxed by a learned potential and then loosely by DFT, which in a few left the potential's cell as it was.", "In our tests the cohesive energies of 22 transition metals missed by 0.4 eV per atom on average, and a compound carries its elements' errors in proportion.", "The states at the Fermi level are averaged over about 0.1 eV.", "r²SCAN can give a metal moments that are too large, or that the real one lacks, and can choose the wrong order."], "values": {"formation_energy_eV_per_atom": -0.235, "energy_above_hull_meV_per_atom": 50, "cohesive_energy_eV_per_atom": 3.59, "band_gap_eV": 0.0, "states_at_fermi_level_per_eV_per_atom": 0.09, "unenhanced_sommerfeld_coefficient_mJ_per_K2_per_mol_of_atoms": 0.2, "density_g_per_cm3": 7.14, "volume_Å3_per_atom": 16.26, "magnetic_order": "antiferromagnetic", "kind_of_order_is_decided_in_this_method": true, "net_moment_μB_per_formula_unit": 0.0, "dimensions_of_bonding": 3, "is_polar": true, "nearest_neighbours_Å": {"Fe–As": 2.34, "Fe–Se": 2.37}, "neighbours": {"Fe": "3 As (1 at 2.34 and 2 at 2.38 Å) and 3 Se (1 at 2.37 and 2 at 2.40 Å) [FeAs₃Se₃ octahedron, angles 87 to 94°]", "As": "3 Fe (1 at 2.34 and 2 at 2.38 Å) and 1 Se at 2.50 Å", "Se": "3 Fe (1 at 2.37 and 2 at 2.40 Å) and 1 As at 2.50 Å"}, "shortest_distances_of_other_pairs_Å": {"Fe–Fe": 3.35}, "lowest_mixture_of_other_formulas": [{"formula": "Fe4Se5", "space_group": "P4/n", "share_of_atoms": 0.6, "formation_energy_eV_per_atom": -0.429, "structure_is_from": "our own calculations"}, {"formula": "FeAs2", "space_group": "Pnnm", "share_of_atoms": 0.2, "formation_energy_eV_per_atom": -0.134, "structure_is_from": "the Materials Project"}, {"formula": "As", "share_of_atoms": 0.2}], "energy_above_that_mixture_meV_per_atom": 50}, "measured": ["Measured on FeAsSe (arsenopyrite type, P21/c): band gap 0.6 eV (ceramic, thermal gap, from resistivity at 600-900 K, resistivity vs temperature).", "Measured on FeAsSe (arsenopyrite type, P21/c): density 7.24 g/cm³ (298 K, X-ray density)."], "structure": {"cell": {"a": 3.348, "b": 5.88, "c": 4.956}, "sites": [["Fe", "2a", 0, 0.2501, 0], ["As", "2a", 0, 0.6103, 0.2014], ["Se", "2a", 0, 0.8791, 0.8116]], "relaxed_in": "r²SCAN", "before_relaxation": {"source": "a calculated one from the Open Quantum Materials Database", "space_group": "Pmn2_1", "cell": {"a": 3.244, "b": 5.882, "c": 5.049}, "sites": [["Fe", "2a", 0, 0.2488, 0], ["As", "2a", 0, 0.607, 0.2006], ["Se", "2a", 0, 0.8823, 0.8132]]}}, "notes_on_the_results": {"notes": ["Through its 3 Se, Fe shares corners with 6 Fe (Fe–Se–Fe 88 to 123°). That count leaves out As.", "The formation energy is relative to ferromagnetic bcc Fe, black As (not its usual form) and trigonal Se.", "Another structure of this formula, one from the Materials Project in space group P2_1/c, lies 32 meV per atom above the crystal.", "It has no gap, as the valence and conduction bands overlap, by at least 0.26 eV."]}, "run_times": {"relaxation_and_ground_state": ["The learned potential PET-OMat, first guess at the structure, which DFT may not use (6 atoms): 14 s on 4 vCPUs (AMD EPYC).", "r²SCAN single point, 12 runs (6 atoms): from 15 s (90 k-points, spin-polarised) to 71 s (840 k-points, spin-polarised) on 4 vCPUs (Intel Xeon), summing to 6.2 min.", "r²SCAN single point, 16 runs (spin-polarised): from 8 s (12 atoms, 192 k-points, light settings) to 55 s (24 atoms, 120 k-points, light settings) on 16 vCPUs, summing to 6.5 min.", "r²SCAN relaxation, 5 runs (spin-polarised): from 19 s (6 atoms, 400 k-points, 7 steps) to 87 s (6 atoms, 840 k-points, 5 steps) on 16 vCPUs (Intel Xeon), summing to 3.6 min.", "r²SCAN single point with band energies, 4 runs (6 atoms, 840 k-points, spin-polarised): from 28 s (bands at 41 k-points) to 82 s (bands at 1,048 k-points) on 16 vCPUs (Intel Xeon), summing to 3.7 min.", "Together these used 4.1 vCPU-hours."]}}